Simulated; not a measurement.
{"formula": "Ca4Ni", "space_group": "Pm-3m", "property": "plasma frequency and Fermi velocity", "method": {"name": "r²SCAN", "program": "The DFT code and BoltzTraP2 26.3.1", "known_error": "In our tests on 28 metals, its plasma frequencies missed the measured ones by 13% in the median and were mostly too high, most of all in the magnets Fe and FeSn, at 1.7 and 2.6 times the measured."}, "notes": ["BoltzTraP2 interpolated the bands from 140 irreducible k-points. The sums over the Fermi surface are at 300 K, without spin–orbit coupling. The plasma frequency is Drude's, unscreened. All electrons are taken to have one mean free path λ, which isn't calculated. Correlations that make electrons heavier are left out."], "structure": {"cell": {"a": 5.576}, "sites": [["Ca", "1a", 0, 0, 0], ["Ca", "3c", 0, 0.5, 0.5], ["Ni", "1b", 0.5, 0.5, 0.5]], "relaxed_in": "r²SCAN", "starting_structure": "a calculated one from the Alexandria database"}, "values": {"plasma_frequency_eV": 3.34, "rms_fermi_velocity_1e5_m_per_s": 4.74, "resistivity_times_mean_free_path_1e-16_ohm_m2": 22.3}, "ground_state": {"method": "r²SCAN", "program": "dft", "energy_above_hull_meV_per_atom": 48, "magnetic_order": "none"}, "notes_on_the_results": {"notes": ["On their own k-mesh, these sums have 0.66 states per eV and atom at the Fermi level."]}, "run_times": {"this_property": ["r²SCAN single point with band energies, 3 runs (5 atoms, 256 k-points): from 9 s (bands at 28 k-points) to 14 s (bands at 140 k-points) on 4 vCPUs, summing to 37 s.", "r²SCAN single point with band energies, 2 runs (5 atoms, 256 k-points, bands at 320 k-points): 8 to 10 s each on 16 vCPUs (AMD EPYC).", "BoltzTraP2, band interpolation and Boltzmann transport, 3 runs (5 atoms, 6 bands): from 3 s (140 irreducible k-points) to 6 s (60 irreducible k-points) on 4 vCPUs (AMD EPYC), summing to 14 s.", "Together these used 8.2 vCPU-minutes."]}}